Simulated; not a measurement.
{"formula": "Ba2AcIrO6", "space_group": "C2/m", "property": "Bader charges", "method": {"name": "r²SCAN, with Bader's analysis of the density", "program": "our DFT code", "known_error": "In our tests on over 100 crystals, our DFT code's and VASP's mean charges of an element differed by 0.01 e in the median, and by about 0.3 e at most, in perchlorates, where our DFT code's match a calculation with all the electrons."}, "notes": ["Sites are numbered by element in the order of the structure's list, and are given only where an element's atoms differ by 0.05 e or more.", "A Bader charge is not an oxidation state: in a salt it's usually smaller, and in an alloy it also counts how the atoms share the space.", "Our own script averages the atoms' charges, and gives any maximum of the density on a bond between two like atoms of a non-metal or metalloid to those atoms.", "The values leave out spin–orbit coupling.", "The remaining notes are on the crystal's structure and ground state.", "The ground state's two gaps alone don't show whether spin–orbit coupling has inverted the bands.", "The magnetic orders were compared without spin–orbit coupling, which is strong on Ir, and can change which is lowest.", "r²SCAN can choose the wrong magnetic order, or give one to a crystal that really has none."], "caution": "The crystal's structure or ground state is in some doubt; see the notes after the results.", "values": {"mean_charges_e": {"Ba": 1.57, "Ac": 2.2, "Ir": 2.07, "O": -1.24}, "charges_of_unlike_sites_e": {"O1": -1.2, "O2": -1.26}, "mean_basin_volumes_Å3": {"Ba": 24.0, "Ac": 20.3, "Ir": 11.3, "O": 14.0}}, "structure": {"cell": {"a": 10.481, "b": 6.118, "c": 6.236, "beta": 125.05}, "sites": [["Ba", "4i", 0.2438, 0, 0.7327], ["Ac", "2a", 0, 0, 0], ["Ir", "2d", 0, 0.5, 0.5], ["O", "4i", 0.2829, 0, 0.2147], ["O", "8j", 0.0394, 0.2694, 0.3163]], "relaxed_in": "r²SCAN", "starting_structure": "a guess, made by putting other elements into another crystal's structure, and relaxing or resizing it with learned potentials"}, "ground_state": {"method": "r²SCAN", "program": "our DFT code", "energy_above_hull_meV_per_atom": 4, "magnetic_order": "antiferromagnetic"}, "notes_on_the_results": {"notes": ["The remaining notes are on the crystal's structure and ground state.", "Without a U, the gap in r²SCAN of a compound with moments on an open d shell can be several times too narrow.", "By the formula's charges, its Ir has four 5d electrons, and in an octahedron spin–orbit coupling usually leaves such an ion with no moment (J = 0). So the real crystal may well have no moments on Ir, and no order of them. In our tests K₂OsBr₆ and Ba₂YIrO₆ kept their moments even with the coupling, though both are really non-magnetic (Warzanowski et al., doi:10.1103/PhysRevB.108.125120, 2023; and Hammerath et al., arXiv:1707.06027, 2017)."]}, "run_times": {"this_property": ["Our DFT code, r²SCAN single point with Bader charges (20 atoms, 108 k-points, spin-polarised): 38 s on 16 vCPUs (Intel Xeon)."]}}